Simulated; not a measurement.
{"formula": "Ba2Cd(BO3)2", "space_group": "C2/m", "property": "relaxed structure and formation energy", "method": {"name": "r²SCAN", "program": "dft", "known_error": "On oxides and halides in our tests, it missed measured formation enthalpies by 0.07 eV per atom and volumes by 1% on average. Its competing phases and elements may have used any of our builds. Put on one zero, their energies agreed within 0.13 meV per atom in nine of ten, but about one magnetic run in fifty ended in another state."}, "notes": ["A learned potential took the relaxation's first steps, and DFT finished it. No distortion of lower symmetry was looked for, except any that an order of spins or orbitals brings, so the crystal may be unstable against one.", "The hull is built from a list of measured and predicted phases of these elements, in the same method. Most of those were relaxed by a learned potential and then loosely by DFT, which in a few left the potential's cell as it was.", "A label such as O1 counts that element's sites, in the structure's order.", "The formation energy is relative to bcc Ba, hcp Cd, α-rhombohedral B and O₂ molecules.", "Our list of phases has no other structure of this formula, so none was compared.", "The gap in r²SCAN is typically 20 to 30% too narrow, by our tests."], "structure": {"cell": {"a": 9.696, "b": 5.375, "c": 6.561, "beta": 118.63}, "sites": [["Ba", "4i", 0.2106, 0, 0.687], ["Cd", "2a", 0, 0, 0], ["B", "4i", 0.4396, 0, 0.241], ["O", "4i", 0.2816, 0, 0.1732], ["O", "8j", 0.0213, 0.278, 0.2741]], "relaxed_in": "r²SCAN", "before_relaxation": {"source": "a calculated one from the Materials Project", "space_group": "C2/m", "cell": {"a": 9.804, "b": 5.404, "c": 6.767, "beta": 117.95}, "sites": [["Ba", "4i", 0.2101, 0, 0.6896], ["Cd", "2a", 0, 0, 0], ["B", "4i", 0.4393, 0, 0.2381], ["O", "4i", 0.2823, 0, 0.1735], ["O", "8j", 0.021, 0.2767, 0.2717]]}}, "values": {"formation_energy_eV_per_atom": -2.694, "energy_above_hull_meV_per_atom": 0, "cohesive_energy_eV_per_atom": 5.84, "band_gap_eV": 3.96, "gap_is_direct": true, "least_direct_gap_eV": 3.96, "density_g_per_cm3": 5.58, "volume_Å3_per_atom": 13.64, "magnetic_order": "none", "dimensions_of_bonding": 3, "is_polar": false, "nearest_neighbours_Å": {"B–O": 1.38, "Cd–O": 2.27, "Ba–O": 2.76}, "neighbours": {"Ba": "9 O at 2.76 to 2.92 Å", "Cd": "6 O (4 at 2.27 and 2 at 2.40 Å) [CdO₆ octahedron, angles 82 to 98°]", "B": "3 O (1 at 1.38 and 2 at 1.39 Å)", "O1": "1 B at 1.38 Å, 1 Cd at 2.40 Å (B–O–Cd 172°) and 3 Ba (2 at 2.83 and 1 at 2.92 Å)", "O2": "1 B at 1.39 Å, 1 Cd at 2.27 Å (B–O–Cd 128°) and 3 Ba (1 at 2.76, 1 at 2.81 and 1 at 2.86 Å)"}, "shortest_distances_of_other_pairs_Å": {"Ba–B": 3.19, "Ba–Cd": 3.52, "Ba–Ba": 3.62}, "lowest_mixture_of_other_formulas": [{"formula": "Ba3(BO3)2", "space_group": "C2/c", "share_of_atoms": 0.5, "formation_energy_eV_per_atom": -3.026, "structure_is_from": "our own calculations"}, {"formula": "BaCdB2O5", "space_group": "C2/c", "share_of_atoms": 0.409, "formation_energy_eV_per_atom": -2.538, "structure_is_by_analogy": true}, {"formula": "CdO", "space_group": "Fm-3m", "share_of_atoms": 0.091, "formation_energy_eV_per_atom": -1.257, "structure_is_from": "the Materials Project"}], "energy_above_that_mixture_meV_per_atom": -28}, "notes_on_the_results": {"notes": ["Through its 9 O, Ba shares faces with 1 Ba and 1 Cd, edges with 4 Ba, 3 Cd and 3 B, and corners with 6 Ba and 3 B. Through its 6 O, Cd shares faces with 2 Ba, edges with 6 Ba, and corners with 6 B. Through its 3 O, B shares edges with 3 Ba, and corners with 3 Ba and 3 Cd.", "The relaxed crystal is itself among the listed phases, one from the Materials Project, and the Materials Project or the COD lists a sample in its space group.", "No moments survive from a start with parallel spins.", "The band gap is direct, at Γ."]}, "run_times": {"relaxation_and_ground_state": ["r²SCAN single point, 2 runs (11 atoms): 10 s (60 k-points, spin-polarised) and 15 s (240 k-points) on 4 vCPUs (AMD EPYC).", "r²SCAN relaxation (11 atoms, 60 k-points, 6 steps): 12 s on 4 vCPUs (AMD EPYC).", "r²SCAN single point with band energies, 2 runs (11 atoms, 60 k-points): 7 s (bands at 5 k-points) and 12 s (bands at 114 k-points) on 4 vCPUs (AMD EPYC).", "Together these used 3.7 vCPU-minutes."]}}